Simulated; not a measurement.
{"formula": "ScRhPdSn", "space_group": "F-43m", "property": "Mössbauer parameters", "of": {"nucleus": "119Sn"}, "method": {"name": "r²SCAN", "program": "dft", "known_error": "In our tests its isomer shifts missed 27 measured ones by 0.12 mm/s on average, and its splittings were typically a quarter off, and too large for tin(II)."}, "notes": ["The parameters are for atoms at rest. Velocities are for the γ ray of 23.87 keV.", "The isomer shift is against CaSnO₃ or SnO₂, from the density at the nucleus by a straight line that is fitted to the measured shifts of 27 sites. How well it ranks similar crystals hasn't been tested.", "The values leave out spin–orbit coupling."], "values": {"sites": {"Sn": {"isomer_shift_mm_per_s": 1.36, "quadrupole_splitting_mm_per_s": 0}}}, "structure": {"cell": {"a": 6.473}, "sites": [["Sc", "4a", 0, 0, 0], ["Rh", "4c", 0.25, 0.25, 0.25], ["Pd", "4d", 0.75, 0.75, 0.75], ["Sn", "4b", 0.5, 0.5, 0.5]], "relaxed_in": "r²SCAN", "starting_structure": "a calculated one from the Alexandria database"}, "ground_state": {"method": "r²SCAN", "program": "dft", "energy_above_hull_meV_per_atom": 44, "magnetic_order": "none"}, "notes_on_the_results": {"notes": ["By Löwdin's projections, Sn's valence shell holds 1.33 s and 3.05 p electrons. These counts move charge from anions to cations, so they compare only between sites with like neighbours, and to about 0.03 electron. In a few test crystals an s electron was worth about +3.6 mm/s of shift, and a p electron −0.4."]}, "run_times": {"this_property": ["r²SCAN single point with electric field gradients, 2 runs (4 atoms): 20 s (18×18×18 k-mesh) and 40 s (25×25×25 k-mesh) on 4 vCPUs (AMD EPYC).", "r²SCAN single point (4 atoms, 15×15×15 k-mesh): 13 s on 4 vCPUs (AMD EPYC).", "Together these used 4.9 vCPU-minutes."]}}